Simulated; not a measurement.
{"formula": "CsKGeF6", "space_group": "P312", "property": "effective masses", "method": {"name": "r²SCAN without spin–orbit coupling or phonons, as the bare bands' conductivity masses, averaged over each edge's carriers at 300 K", "program": "The DFT code and BoltzTraP2 26.3.1", "known_error": "We have no test on bands as narrow as its holes', whose masses depend strongly on the functional, and whose real carriers often hop as small polarons, while in our tests the electrons' masses of 12 semiconductors were 8% off HSE06's."}, "notes": ["A carrier's mass is the harmonic mean over directions.", "The distance to the next band is the least at one k-point, among the states within 0.1 eV of the edge.", "A density-of-states mass gives the effective density of states at 300 K, and can lie under the conductivity mass where a band isn't parabolic.", "Values are capped at 50 mₑ. A heavier mass is only rough, and the interpolation's noise can make it far too light.", "The remaining notes are on the crystal's structure and ground state.", "The gap of a halide in r²SCAN is typically 25 to 35% too narrow, by our tests."], "structure": {"cell": {"a": 6.188, "c": 5.733}, "sites": [["Cs", "1a", 0, 0, 0], ["K", "1d", "1/3", "2/3", 0.5], ["Ge", "1f", "2/3", "1/3", 0.5], ["F", "6l", 0.4284, 0.0928, 0.6808]], "relaxed_in": "r²SCAN", "starting_structure": "a calculated one from the Alexandria database"}, "values": {"electron_mass_mₑ": 0.62, "electron_masses_by_direction_mₑ": {"in the ab plane": 0.62, "along c": 0.61}, "electron_density_of_states_mass_mₑ": 0.61, "effective_density_of_conduction_states_at_300_K_per_cm3": 1.2e+19, "conduction_bottom_at": "Γ", "distance_to_the_next_conduction_band_eV": 2.41, "hole_mass_mₑ": "over 50", "hole_masses_by_direction_mₑ": {"in the ab plane": "over 50", "along c": 42}, "hole_density_of_states_mass_mₑ": 22, "effective_density_of_valence_states_at_300_K_per_cm3": 2.5e+21, "valence_top_at": "Γ", "distance_to_the_next_valence_band_eV": 0.0}, "ground_state": {"method": "r²SCAN", "program": "dft", "energy_above_hull_meV_per_atom": 52, "magnetic_order": "none"}, "notes_on_the_results": {"notes": ["Holes, whose edge lies at Γ: 57 mₑ in the ab plane and 42.5 along c, with a harmonic mean of 51. Their density-of-states mass, with all bands and valleys, is 21.6 mₑ. At the edge's own wavevector, the next band lies 0.06 eV lower. Among the states within 0.1 eV of the edge, that vertical distance falls to zero."]}, "run_times": {"this_property": ["r²SCAN single point with band energies, 3 runs (9 atoms, 4×4×4 k-mesh): from 16 s (bands at 44 k-points) to 17 s (bands at 50 k-points) on 4 vCPUs (Intel Xeon), summing to 49 s.", "r²SCAN single point with band energies, 2 runs (9 atoms, 4×4×4 k-mesh, bands at 320 k-points): 12 to 16 s each on 16 vCPUs (Intel Xeon).", "BoltzTraP2, band interpolation and Boltzmann transport (9 atoms, 4 bands, 117 irreducible k-points): 4 s on 4 vCPUs (AMD EPYC).", "Together these used 11 vCPU-minutes."]}}